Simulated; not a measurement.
{"material": "monolayer phosphorene on W(111)", "family": "contacts to monolayer semiconductors", "design": {"channel": "phosphorene", "contact": "W", "face": "(111)"}, "system": "monolayer phosphorene on W(111)", "channel": "phosphorene", "contact": "W", "contact_structure": "bcc", "contact_face": "(111)", "method": "One unstrained sheet on a slab of the contact, relaxed in r²SCAN+rVV10 by our DFT code, with 0.1 eV of Gaussian smearing, from a structure that the learned potential PET-MAD had chosen and relaxed. The free sheet's HSE06 band edges, with spin–orbit shifts from r²SCAN in VASP, are placed by the electrostatic potential at the sheet's innermost atoms. The values are the cells' weighted mean.", "check_against_measurements": {"summary": "Against published spectra of 18 monolayers on clean conductors (such as those of Bruix et al.), hole barriers were 0.20 eV off (root mean square, and 0.64 at worst), and the change from one channel to another 0.13 eV off, while three monolayer transistors' electron barriers (Xing et al. and Liu et al.) were 0.16 to 0.63 eV under the calculated ones. The change from one contact to another is much less sure: in those spectra it was 0.23 eV off, no better than predicting no change (0.20), and in devices, mostly of thicker flakes that were calculated as one sheet, it was 0.34 eV off against 0.42, a gain that rests on one laboratory's series, with only 5 of 14 large calculated changes measured at half their size or more. One more measured contact gave no result, as its relaxation didn't settle. A later comparison, with one spectrum each of MoSSe, WSSe, PtTe₂, phosphorene, arsenene and PbI₂ (such as that of Sakano et al.), was worse: their hole barriers were 0.38 eV off (0.73 for phosphorene), and a change of channel 0.41 eV, against 0.73 for predicting none. Beyond those, only the dichalcogenides of Mo and W, PtSe₂, InSe and GaSe were compared. The other properties, the metallic compounds and most of the other contacts weren't.", "properties": {"electron barrier": {"bar": "missed, with an error of 0.23 eV in a change of contact in spectra, against 0.20 for predicting no change, though it met the bar in devices and, over all the spectra, for a change of channel", "least_change_taken_as_resolved": "0.45 eV"}, "hole barrier": {"bar": "missed, with an error of 0.23 eV in a change of contact in spectra, against 0.20 for predicting no change, though it met the bar in devices and, over all the spectra, for a change of channel", "least_change_taken_as_resolved": "0.45 eV"}}, "failed": {"a barrier's change between two contacts, against spectra": "an error in a change of 0.23 eV, against a bar of 0.40 and 0.20 for predicting no change, though it beat that against devices"}}, "limits": "This is an ideal, clean and static contact to an undoped sheet, unlike a metal that is evaporated straight onto one. The free sheet's edges are moved rigidly, which leaves out the contact's screening of the gap and the mixing of their states. Barriers read from transistors can be far lower. Only pure Fe, Co and Ni have spin, and no charge density wave is looked for, though a contact's free top layer can relax into one. The sheet can shift one thin slab's work function by up to about 0.3 eV.", "caution": "Some of these results are doubtful; see the notes after them.", "definitions": "The electron barrier is the sheet's conduction edge less the Fermi level, and the hole barrier the Fermi level less its valence edge. The spacing is between the two facing planes of atoms. The work of separation parts the two without letting either relax.", "free_sheet": {"structure": "black phosphorus", "lattice_A": [3.287, 4.587], "ionisation_energy_eV": 5.432, "electron_affinity_eV": 3.915}, "values": {"electron_barrier_eV": 0.844, "hole_barrier_eV": 0.673, "work_function_of_slab_underside_eV": 4.223, "vacuum_level_change_on_adding_sheet_eV": 0.599, "rigid_work_of_separation_J_per_m2": 5.916, "spacing_between_outer_planes_A": 1.458}, "cells": [{"contact_thickness": "9 planes", "contact_strains": [0.0259, -0.0096], "area_A2": 105.52, "weight": 0.5, "values": {"electron_barrier_eV": 0.804, "hole_barrier_eV": 0.713, "work_function_of_slab_underside_eV": 4.17, "vacuum_level_change_on_adding_sheet_eV": 0.615, "rigid_work_of_separation_J_per_m2": 5.704, "spacing_between_outer_planes_A": 1.496}, "largest_force_eV_per_A": 0.029, "structure_from_learned_potential": {"cell_A": [[0.0, 4.587, 0.0], [-23.006, 0.0, 0.0], [0.0, 0.0, 25.136]], "symbols": ["P", "P", "P", "P", "P", "P", "P", "P", "P", "P", "P", "P", "P", "P", "P", "P", "P", "P", "P", "P", "P", "P", "P", "P", "P", "P", "P", "P", "W", "W", "W", "W", "W", "W", "W", "W", "W", "W", "W", "W", "W", "W", "W", "W", "W", "W", "W", "W", "W", "W", "W", "W", "W", "W", "W", "W", "W", "W", "W", "W", "W", "W", "W", "W", "W", "W", "W", "W", "W", "W", "W", "W", "W", "W", "W", "W", "W", "W", "W", "W", "W", "W"], "positions_A": [[-19.909, 1.927, 18.129], [-18.183, 3.223, 17.872], [-18.727, 3.891, 15.808], [-20.095, 5.59, 16.071], [-16.824, 1.576, 17.391], [-15.064, 2.82, 17.13], [-14.934, 2.561, 14.778], [-17.328, 5.514, 15.212], [-13.563, 1.31, 17.617], [-11.897, 2.721, 17.972], [-11.988, 3.628, 15.908], [-13.289, 5.384, 15.343], [-10.124, 1.306, 17.846], [-8.51, 2.792, 17.421], [-9.065, 3.368, 15.311], [-10.418, 5.127, 15.759], [-6.678, 1.518, 17.367], [-5.099, 2.953, 17.935], [-4.875, 3.822, 15.825], [-6.005, 5.716, 15.139], [-3.32, 1.524, 17.962], [-1.69, 2.921, 17.442], [-1.959, 3.483, 15.23], [-3.27, 5.256, 15.878], [-0.016, 1.646, 17.996], [1.384, 3.292, 18.136], [1.028, 2.391, 14.586], [0.862, 4.826, 16.381], [-19.263, 2.251, 14.108], [-15.293, 0.194, 13.976], [-11.444, 2.141, 14.084], [-7.65, 0.052, 13.839], [-3.926, 2.295, 14.117], [-0.026, -0.011, 14.062], [-20.452, -0.037, 13.107], [-16.703, 2.364, 13.067], [-12.698, 4.546, 13.024], [-8.935, 2.26, 13.082], [-5.091, 4.572, 13.024], [-1.298, 2.268, 13.09], [-21.728, 2.293, 12.24], [-17.894, 4.586, 12.24], [-14.06, 2.293, 12.24], [-10.225, 4.586, 12.24], [-6.391, 2.293, 12.24], [-2.556, 4.586, 12.24], [0.0, 0.0, 11.3], [-19.172, 2.293, 11.3], [-15.338, 0.0, 11.3], [-11.503, 2.293, 11.3], [-7.669, 0.0, 11.3], [-3.834, 2.293, 11.3], [-1.278, 2.293, 10.393], [-20.45, 4.586, 10.393], [-16.616, 2.293, 10.393], [-12.781, 0.0, 10.393], [-8.947, 2.293, 10.393], [-5.113, 0.0, 10.393], [-2.556, 4.586, 9.485], [-21.728, 2.293, 9.485], [-17.894, 4.586, 9.485], [-14.06, 2.293, 9.485], [-10.225, 4.586, 9.485], [-6.391, 2.293, 9.485], [-3.834, 2.293, 8.505], [0.0, 0.0, 8.505], [-19.172, 2.293, 8.505], [-15.338, 0.0, 8.505], [-11.503, 2.293, 8.505], [-7.669, 0.0, 8.505], [-5.113, 0.0, 7.724], [-1.278, 2.293, 7.724], [-20.45, 0.0, 7.724], [-16.616, 2.293, 7.724], [-12.781, 0.0, 7.724], [-8.947, 2.293, 7.724], [-6.391, 2.293, 7.0], [-2.556, 0.0, 7.0], [-21.728, 2.293, 7.0], [-17.894, 0.0, 7.0], [-14.06, 2.293, 7.0], [-10.225, 0.0, 7.0]]}, "structure_after_dft": {"cell_A": [[0.0, 4.587, 0.0], [-23.006, 0.0, 0.0], [0.0, 0.0, 25.136]], "symbols": ["P", "P", "P", "P", "P", "P", "P", "P", "P", "P", "P", "P", "P", "P", "P", "P", "P", "P", "P", "P", "P", "P", "P", "P", "P", "P", "P", "P", "W", "W", "W", "W", "W", "W", "W", "W", "W", "W", "W", "W", "W", "W", "W", "W", "W", "W", "W", "W", "W", "W", "W", "W", "W", "W", "W", "W", "W", "W", "W", "W", "W", "W", "W", "W", "W", "W", "W", "W", "W", "W", "W", "W", "W", "W", "W", "W", "W", "W", "W", "W", "W", "W"], "positions_A": [[-19.92, 1.941, 18.079], [-18.201, 3.259, 17.862], [-18.775, 3.94, 15.778], [-20.113, 5.669, 15.994], [-16.815, 1.607, 17.42], [-15.016, 2.822, 17.16], [-14.852, 2.559, 14.752], [-17.279, 5.511, 15.268], [-13.545, 1.306, 17.681], [-11.841, 2.703, 17.957], [-11.946, 3.58, 15.865], [-13.311, 5.286, 15.371], [-10.118, 1.264, 17.815], [-8.502, 2.814, 17.486], [-8.881, 3.365, 15.378], [-10.395, 5.106, 15.713], [-6.644, 1.559, 17.487], [-5.076, 3.038, 17.927], [-4.854, 3.852, 15.802], [-6.035, 5.665, 15.245], [-3.323, 1.618, 17.963], [-1.682, 3.014, 17.436], [-1.955, 3.576, 15.221], [-3.306, 5.34, 15.898], [-0.011, 1.68, 17.952], [1.395, 3.345, 18.092], [0.76, 2.269, 14.58], [0.886, 4.862, 16.308], [-19.169, 2.291, 14.052], [-15.315, 0.192, 13.978], [-11.509, 2.054, 14.048], [-7.657, 0.064, 13.852], [-3.945, 2.31, 14.143], [-0.056, -0.045, 14.025], [-20.411, -0.026, 13.139], [-16.704, 2.361, 13.113], [-12.708, 4.5, 13.053], [-8.94, 2.288, 13.126], [-5.112, 4.604, 13.06], [-1.332, 2.248, 13.085], [-21.728, 2.293, 12.222], [-17.894, 4.586, 12.222], [-14.06, 2.293, 12.222], [-10.225, 4.586, 12.222], [-6.391, 2.293, 12.222], [-2.556, 4.586, 12.222], [0.0, 0.0, 11.294], [-19.172, 2.293, 11.294], [-15.338, 0.0, 11.294], [-11.503, 2.293, 11.294], [-7.669, 0.0, 11.294], [-3.834, 2.293, 11.294], [-1.278, 2.293, 10.373], [-20.45, 4.586, 10.373], [-16.616, 2.293, 10.373], [-12.781, 0.0, 10.373], [-8.947, 2.293, 10.373], [-5.113, 0.0, 10.373], [-2.556, 4.586, 9.508], [-21.728, 2.293, 9.508], [-17.894, 4.586, 9.508], [-14.06, 2.293, 9.508], [-10.225, 4.586, 9.508], [-6.391, 2.293, 9.508], [-3.834, 2.293, 8.454], [0.0, 0.0, 8.454], [-19.172, 2.293, 8.454], [-15.338, 0.0, 8.454], [-11.503, 2.293, 8.454], [-7.669, 0.0, 8.454], [-5.113, 0.0, 7.752], [-1.278, 2.293, 7.752], [-20.45, 0.0, 7.752], [-16.616, 2.293, 7.752], [-12.781, 0.0, 7.752], [-8.947, 2.293, 7.752], [-6.391, 2.293, 7.035], [-2.556, 0.0, 7.035], [-21.728, 2.293, 7.035], [-17.894, 0.0, 7.035], [-14.06, 2.293, 7.035], [-10.225, 0.0, 7.035]]}}, {"contact_thickness": "10 planes", "contact_strains": [0.0259, -0.0096], "area_A2": 105.52, "weight": 0.5, "values": {"electron_barrier_eV": 0.885, "hole_barrier_eV": 0.632, "work_function_of_slab_underside_eV": 4.276, "vacuum_level_change_on_adding_sheet_eV": 0.583, "rigid_work_of_separation_J_per_m2": 6.128, "spacing_between_outer_planes_A": 1.421}, "largest_force_eV_per_A": 0.016, "structure_from_learned_potential": {"cell_A": [[0.0, 4.587, 0.0], [-23.006, 0.0, 0.0], [0.0, 0.0, 26.03]], "symbols": ["P", "P", "P", "P", "P", "P", "P", "P", "P", "P", "P", "P", "P", "P", "P", "P", "P", "P", "P", "P", "P", "P", "P", "P", "P", "P", "P", "P", "W", "W", "W", "W", "W", "W", "W", "W", "W", "W", "W", "W", "W", "W", "W", "W", "W", "W", "W", "W", "W", "W", "W", "W", "W", "W", "W", "W", "W", "W", "W", "W", "W", "W", "W", "W", "W", "W", "W", "W", "W", "W", "W", "W", "W", "W", "W", "W", "W", "W", "W", "W", "W", "W", "W", "W", "W", "W", "W", "W"], "positions_A": [[-19.868, 1.932, 19.027], [-18.146, 3.236, 18.756], [-18.706, 3.902, 16.694], [-20.062, 5.597, 16.974], [-16.783, 1.59, 18.298], [-15.042, 2.843, 18.033], [-14.918, 2.563, 15.685], [-17.294, 5.524, 16.121], [-13.533, 1.344, 18.531], [-11.85, 2.739, 18.867], [-11.944, 3.642, 16.801], [-13.252, 5.392, 16.256], [-10.095, 1.293, 18.753], [-8.45, 2.738, 18.314], [-9.026, 3.312, 16.21], [-10.358, 5.115, 16.657], [-6.634, 1.416, 18.344], [-5.008, 2.819, 18.877], [-4.841, 3.71, 16.781], [-5.981, 5.568, 16.149], [-3.229, 1.403, 18.838], [-1.651, 2.856, 18.364], [-1.903, 3.449, 16.155], [-3.254, 5.16, 16.746], [0.05, 1.622, 18.9], [1.424, 3.285, 19.03], [1.058, 2.407, 15.491], [0.903, 4.816, 17.272], [-19.256, 2.252, 15.004], [-15.27, 0.198, 14.879], [-11.429, 2.134, 14.983], [-7.655, 0.048, 14.748], [-3.964, 2.201, 15.038], [-0.011, 0.001, 14.954], [-20.452, -0.041, 14.003], [-16.694, 2.362, 13.972], [-12.695, 4.544, 13.928], [-8.924, 2.256, 13.966], [-5.107, 4.55, 13.927], [-1.308, 2.27, 14.002], [-21.728, 2.293, 13.137], [-17.894, 4.586, 13.137], [-14.06, 2.293, 13.137], [-10.225, 4.586, 13.137], [-6.391, 2.293, 13.137], [-2.556, 4.586, 13.137], [0.0, 0.0, 12.222], [-19.172, 2.293, 12.222], [-15.338, 0.0, 12.222], [-11.503, 2.293, 12.222], [-7.669, 0.0, 12.222], [-3.834, 2.293, 12.222], [-1.278, 2.293, 11.296], [-20.45, 4.586, 11.296], [-16.616, 2.293, 11.296], [-12.781, 0.0, 11.296], [-8.947, 2.293, 11.296], [-5.113, 0.0, 11.296], [-2.556, 4.586, 10.395], [-21.728, 2.293, 10.395], [-17.894, 4.586, 10.395], [-14.06, 2.293, 10.395], [-10.225, 4.586, 10.395], [-6.391, 2.293, 10.395], [-3.834, 2.293, 9.476], [0.0, 0.0, 9.476], [-19.172, 2.293, 9.476], [-15.338, 0.0, 9.476], [-11.503, 2.293, 9.476], [-7.669, 0.0, 9.476], [-5.113, 0.0, 8.492], [-1.278, 2.293, 8.492], [-20.45, 0.0, 8.492], [-16.616, 2.293, 8.492], [-12.781, 0.0, 8.492], [-8.947, 2.293, 8.492], [-6.391, 2.293, 7.72], [-2.556, 0.0, 7.72], [-21.728, 2.293, 7.72], [-17.894, 0.0, 7.72], [-14.06, 2.293, 7.72], [-10.225, 0.0, 7.72], [-7.669, 0.0, 7.0], [-3.834, 2.293, 7.0], [0.0, 0.0, 7.0], [-19.172, 2.293, 7.0], [-15.338, 0.0, 7.0], [-11.503, 2.293, 7.0]]}, "structure_after_dft": {"cell_A": [[0.0, 4.587, 0.0], [-23.006, 0.0, 0.0], [0.0, 0.0, 26.03]], "symbols": ["P", "P", "P", "P", "P", "P", "P", "P", "P", "P", "P", "P", "P", "P", "P", "P", "P", "P", "P", "P", "P", "P", "P", "P", "P", "P", "P", "P", "W", "W", "W", "W", "W", "W", "W", "W", "W", "W", "W", "W", "W", "W", "W", "W", "W", "W", "W", "W", "W", "W", "W", "W", "W", "W", "W", "W", "W", "W", "W", "W", "W", "W", "W", "W", "W", "W", "W", "W", "W", "W", "W", "W", "W", "W", "W", "W", "W", "W", "W", "W", "W", "W", "W", "W", "W", "W", "W", "W"], "positions_A": [[-20.14, 1.938, 18.983], [-18.398, 3.236, 18.815], [-18.892, 3.928, 16.713], [-20.249, 5.666, 16.901], [-17.016, 1.58, 18.376], [-15.253, 2.831, 18.089], [-14.981, 2.597, 15.756], [-17.403, 5.497, 16.191], [-13.748, 1.337, 18.592], [-12.12, 2.793, 18.909], [-12.19, 3.64, 16.818], [-13.45, 5.426, 16.249], [-10.378, 1.391, 18.824], [-8.808, 2.92, 18.388], [-9.26, 3.607, 16.271], [-10.689, 5.206, 16.758], [-7.064, 1.611, 18.088], [-5.465, 3.04, 18.523], [-5.341, 3.772, 16.304], [-7.01, 6.604, 15.59], [-3.725, 1.623, 18.667], [-2.011, 2.998, 18.333], [-2.163, 3.726, 16.161], [-3.77, 5.3, 16.586], [-0.287, 1.7, 18.821], [1.161, 3.342, 19.004], [0.677, 2.285, 15.496], [0.74, 4.877, 17.237], [-19.204, 2.278, 14.975], [-15.396, 0.209, 14.903], [-11.51, 2.146, 15.032], [-7.49, -0.207, 14.922], [-3.82, 2.373, 14.845], [-0.13, -0.034, 14.955], [-20.41, -0.028, 14.032], [-16.722, 2.373, 14.014], [-12.729, 4.554, 13.964], [-9.002, 2.236, 14.038], [-5.018, 4.651, 13.935], [-1.343, 2.271, 14.002], [-21.728, 2.293, 13.152], [-17.894, 4.586, 13.152], [-14.06, 2.293, 13.152], [-10.225, 4.586, 13.152], [-6.391, 2.293, 13.152], [-2.556, 4.586, 13.152], [0.0, 0.0, 12.238], [-19.172, 2.293, 12.238], [-15.338, 0.0, 12.238], [-11.503, 2.293, 12.238], [-7.669, 0.0, 12.238], [-3.834, 2.293, 12.238], [-1.278, 2.293, 11.325], [-20.45, 4.586, 11.325], [-16.616, 2.293, 11.325], [-12.781, 0.0, 11.325], [-8.947, 2.293, 11.325], [-5.113, 0.0, 11.325], [-2.556, 4.586, 10.399], [-21.728, 2.293, 10.399], [-17.894, 4.586, 10.399], [-14.06, 2.293, 10.399], [-10.225, 4.586, 10.399], [-6.391, 2.293, 10.399], [-3.834, 2.293, 9.537], [0.0, 0.0, 9.537], [-19.172, 2.293, 9.537], [-15.338, 0.0, 9.537], [-11.503, 2.293, 9.537], [-7.669, 0.0, 9.537], [-5.113, 0.0, 8.466], [-1.278, 2.293, 8.466], [-20.45, 0.0, 8.466], [-16.616, 2.293, 8.466], [-12.781, 0.0, 8.466], [-8.947, 2.293, 8.466], [-6.391, 2.293, 7.776], [-2.556, 0.0, 7.776], [-21.728, 2.293, 7.776], [-17.894, 0.0, 7.776], [-14.06, 2.293, 7.776], [-10.225, 0.0, 7.776], [-7.669, 0.0, 7.064], [-3.834, 2.293, 7.064], [0.0, 0.0, 7.064], [-19.172, 2.293, 7.064], [-15.338, 0.0, 7.064], [-11.503, 2.293, 7.064]]}}], "notes_on_the_results": {"notes": ["in the first cell, the atoms of the sheet's lowest plane lie from 0.56 to 2.29 Å over the contact's top plane, and the barriers are means over places that differ by up to 0.28 eV", "in the second cell, the atoms of the sheet's lowest plane lie from 0.56 to 2.30 Å over the contact's top plane, and the barriers are means over places that differ by up to 0.31 eV", "a bond in the sheet has changed by over 10%, so the barriers only say where the free sheet's edges would lie"]}, "run_times": ["starting structure from the learned potential PET-MAD, 2 runs (82 to 88 atoms): 70 to 104 s each on 16 vCPUs (AMD EPYC, Intel Xeon).", "r²SCAN+rVV10 relaxation in our DFT code, 3 runs (82 to 88 atoms): 1,841 to 5,615 s each on 16 vCPUs (AMD EPYC, Intel Xeon).", "r²SCAN+rVV10 single point in our DFT code, 2 runs (82 to 88 atoms): 98 to 106 s each on 60 vCPUs (AMD EPYC).", "r²SCAN+rVV10 single points on the whole and its two parts in our DFT code, 2 runs (82 to 88 atoms): 279 to 394 s each on 16 vCPUs (AMD EPYC)."]}